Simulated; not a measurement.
{"formula": "Si3N4", "space_group": "P6_3/m", "property": "point defect", "of": {"defect": "Pb on Si's site"}, "method": {"name": "r²SCAN supercell at one k-point, searched from several starting structures in PBEsol, corrected for its size, and set against HSE06's band edges, with the energies of the states that are stable or nearly so from a larger supercell of 168 atoms", "program": "VASP 6.6.1, with our DFT code for the band edges and the permittivity, and pydefect 0.10.1 for the correction", "known_error": "This sort of defect wasn't checked systematically, but donors' levels deeper than 0.1 eV were 0.4 eV from measured ones on average, and anion vacancies' 0.6 eV; formation energies were 0.5 eV off for Schottky and Frenkel pairs, nearly all in halides, and a like calculation of neutral oxygen vacancies was 0.8 eV off; those tests had no larger supercell."}, "notes": ["Spin–orbit coupling is left out, and could move a level in the 6p shell of Pb by half an eV or more, though hardly one in its 6s shell.", "The remaining notes are on the crystal's structure and ground state.", "The gap in r²SCAN is typically 20 to 30% too narrow, by our tests."], "caution": "Some of these results are doubtful; see the notes after them.", "values": {"host_band_gap_eV": 5.77, "stable_charges": [0, -2], "transition_levels": [{"charges": "0/-2", "above_valence_band_eV": 3.15, "below_conduction_band_eV": 2.61}], "formation_energy_with_fermi_level_at_valence_band_top_eV": {"0": 5.6, "-1": 9.58, "-2": 11.91, "-3": 18.02, "-4": 23.72}, "formation_energy_with_fermi_level_in_mid_gap_eV": 5.6, "growth_for_these_energies": {"favours_the_defect": "most", "chemical_potentials_from_elements_at_0_K_eV": {"Pb": 0.0, "Si": -1.62}, "in_equilibrium_with": ["N₂ gas at 1000 K and 1 bar", "elemental Pb"]}}, "structure": {"cell": {"a": 7.606, "c": 2.906}, "sites": [["Si", "6h", 0.1755, 0.4061, 0.25], ["N", "2c", "1/3", "2/3", 0.25], ["N", "6h", 0.3303, 0.2991, 0.25]], "relaxed_in": "r²SCAN", "starting_structure": "a measured one from the Crystallography Open Database"}, "ground_state": {"method": "r²SCAN", "program": "our DFT code", "energy_above_hull_meV_per_atom": 0, "magnetic_order": "none"}, "notes_on_the_results": {"notes": ["Charges from +2 to −4 were calculated, in a supercell of 84 atoms whose images lie 9.6 Å apart. There, at one mean-value k-point, away from Γ, VASP relaxed 37 defect structures with PBEsol, and then, with r²SCAN, the best at each charge that the defect held. A relaxation stops, often at its first step in the second functional, once it is predicted to gain under 4 meV more in the first or 8 meV in the second, and that gain is counted. One that runs out of steps may have up to 50 meV left. The size correction (after Kumagai and Oba) uses a static permittivity of 7.7.", "Aligned by the mean electrostatic potential, HSE06's valence-band top lies 0.68 eV below r²SCAN's, and its conduction-band bottom 0.11 eV above r²SCAN's, whose gap is 4.98 eV with the supercell's settings. Unless it is said below, a deep level stays put while those edges move, so its depth changes by that edge's shift.", "With r²SCAN, VASP also relaxed the states that are stable or nearly so in a larger supercell, of 168 atoms whose images lie 13.2 Å apart, and corrected them likewise. That changed their energies by −0.04 eV at +1 with the hole trapped, −0.05 eV at 0, +0.01 eV at −1, +0.02 eV at −2 and +0.20 eV at −4. The results include those changes, while the structures, the relaxation that follows a capture and any other state's energy are the first cell's. Counting from the valence-band top, the first cell alone gave (+1/0) at 0.26 eV; (0/−2) at 3.12 eV. Not all of that is settled.", "The level (0/−2) takes more than one electron at once (negative U), and there the charge −1 lies 0.82 eV higher.", "At a charge of 0, it has 4 N at 2.02 to 2.06 Å, where Si had 4 N at 1.73 Å. At a charge of −2, it has 4 N at 2.22 to 2.60 Å, where Si had 4 N at 1.73 Å (of which 1 N is now 3.76 Å away), and lies 2.0 Å off the site. At a charge of +1 the defect has the localised hole. 56% of its orbital is on one N, with 24% in all on two more N nearby. The first N's 2 bonds to Si, of 1.69 Å, lengthen by 0.07 Å, and its bond to Pb, of 2.03 Å, lengthens by 0.08 Å.", "The following capture's numbers are only for information, and aren't settled, since the energy of one of its two charges isn't. At a charge of +1 the defect can capture an electron from the conduction-band bottom, which frees 5.53 eV. The atoms then move, by 1.8 amu^½ Å in mass-weighted distance, and give 0.68 eV to phonons, so the emission peaks at 4.85 eV. Of that relaxation, 0.22 eV is the correction for the cell's size, mostly for the ions' polarisation beyond it. The motion and its forces are only those within the cell. By the forces that set off that motion, the phonons' mean energy is 83 meV, and so the Huang–Rhys factor is 8.1. That makes the band 0.56 eV wide at half its height in the cold, and 0.58 eV at 300 K. The two states' parabolas cross 8.7 eV up, which is the classical barrier to capture without light. Any error in HSE06's gap passes into these energies.", "A hole traps itself beside it by 0.24 eV, and in the perfect crystal by 0.16 eV, so the defect hardly binds it, and the energy and levels at a charge of +1 aren't counted.", "These numbers aren't settled, and are only for information. With the Fermi level at the valence-band top, the formation energy came out at 7.66 eV at a charge of +2 and 5.36 eV at +1. A localised carrier's energy is from an orbital of the distorted cell without it, and moves with its band edge from r²SCAN to HSE06. Counted from the valence-band top, the runs put the level (+1/0) at 0.24 eV.", "N₂ is taken as no richer than at 1000 K and 1 bar, and all else is at 0 K. The supercell's shape and volume were held, and the strain around this Pb reaches its images, so the formation energies may be too high or too low.", "The size correction reaches 2.1 eV in the first supercell, so the energy at a charge of −3 and −4 is less sure. At a charge of −2 it has moved so far that it is really an interstitial beside a vacancy. An electron that might trap itself beside it wasn't sought. Only the nearest neighbours are listed, so longer bonds may be left out. HSE06 often makes so wide a gap too narrow, by a few tenths of an eV or, in the widest, by over 2 eV, so levels may lie further from one edge or both than is given, and one just inside the true gap may be missed. The edges' error also passes into the formation energies of charged states, and of those with a shallow or localised carrier.", "The functionals r²SCAN and HSE06 agree that this defect can turn negative (an acceptor level), and that it is stable at a charge of 0 and −2. A level counts here however deep it is, and needn't dope the crystal. Further charges may be stable in HSE06. The defect has no settled list of charges in DD-RSH-CAM. The one level that can be compared is (0/−2): r²SCAN, HSE06 and DD-RSH-CAM put it 55%, 57% and 59% of the way up their gaps, and differ by 4% of the gap. Levels that aren't settled in DD-RSH-CAM are left out of this comparison, and the functionals may differ more on those. These results aren't independent: each hybrid starts from r²SCAN's structures and spins and tries no other charge, and r²SCAN takes HSE06's band edges.", "Across a series of dopants on Si's site in this crystal, r²SCAN, HSE06 and DD-RSH-CAM mostly agree on the trend of the levels that all three give as values. Among 17 dopants, 121 pairs of those levels have the same charges and lie at least 5% of the gap apart in some functional, and all three put 120 of these pairs in the same order. That leaves out any level that one of them doesn't settle, on which they may agree less. On whether a dopant can turn positive, negative, both or neither anywhere in the gap, they agree for 11 of the 12 whose stable charges all three give."]}, "run_times": {"this_property": ["Our DFT code, r²SCAN single point (14 atoms, 72 k-points): 5 s on 4 vCPUs (AMD EPYC).", "Our DFT code, HSE06 single point with band energies (14 atoms, 63 k-points, bands at 6 k-points): 34 s on 16 vCPUs (AMD EPYC).", "Our DFT code, r²SCAN single point with band energies (14 atoms, 160 k-points, bands at 4 k-points): 6 s on 4 vCPUs (AMD EPYC).", "Our DFT code, r²SCAN DFPT Γ-point phonons, permittivity and Born charges with their ground state (14 atoms, 72 k-points, further k-points of its own for the field's response): 18 s on 16 vCPUs (AMD EPYC).", "pydefect, finite-size charge corrections, 45 runs: 2 to 7 s each on 4 vCPUs (AMD EPYC), summing to 2.2 min.", "Its runs, timed or not, include those on the perfect crystal, and any on an element, but not those behind its hull of competing phases."]}}